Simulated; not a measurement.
{"formula": "Cs2PuCl6", "space_group": "Fm-3m", "property": "magnetic ordering temperature, exchange couplings and magnons", "method": {"name": "r²SCAN+U (U = 1 eV on Pu) fit to collinear orders' energies, with a classical Monte Carlo", "program": "The DFT code and UppASD 6.0.2", "known_error": "Our tests had too few crystals with such spins to give its error."}, "notes": ["These values belong to the calculated collinear order, which may well not be the real one, and another order would have others.", "The couplings are from the energies of collinear orders, with the relaxed crystal held. 8 runs were made, in cells of up to 36 atoms. The k-meshes have 9 to 27 points. The order's distortion, which is averaged out of the structure, is left out of these runs too. It lowers the calculated order, so the model can understate that order's stability and its ordering temperature.", "The remaining notes are on the crystal's structure and ground state.", "An order of f orbitals can distort a crystal far more here than it really does.", "r²SCAN+U can choose the wrong magnetic order, or give one to a crystal that really has none."], "caution": "Some of these results are doubtful; see the notes after them.", "values": {"curie_temperature_K": null}, "structure": {"cell": {"a": 10.686}, "sites": [["Cs", "8c", 0.25, 0.25, 0.25], ["Pu", "4a", 0, 0, 0], ["Cl", "24e", 0.2435, 0, 0]], "relaxed_in": "r²SCAN+U (U = 1 eV on Pu)", "starting_structure": "a calculated one from the Alexandria database"}, "ground_state": {"method": "r²SCAN+U", "program": "dft", "energy_above_hull_meV_per_atom": 0, "magnetic_order": "ferromagnetic", "kind_of_order_is_decided_in_this_method": false}, "notes_on_the_results": {"notes": ["The fit is too poor for any of the figures below to be given as a value. Such a misfit comes from couplings of more than two spins, from orbitals that are filled differently in different orders, or from longer couplings than could be fitted.", "They are fitted to E = −Σ J e·e over pairs of unit vectors, so a positive J favours parallel spins. There is 1 coupling, out to 7.6 Å, which takes in those of longer bonds. The fit misses the energies by 0.04 meV per spin, where those energies span 0.09 meV per spin. The spins are Pu 4.0 μB, by the orders' net moments. Spin–orbit coupling is left out, and the functional describes the f moments of Pu badly, so what follows may be far from the truth.", "No coupling reaches 0.01 meV, so its spins are as good as free, and there are no values.", "The remaining notes are on the crystal's structure and ground state.", "The ground state's moments on plutonium are the spins alone, without the orbital moments that spin–orbit coupling brings. The real moments on plutonium, and their order, may be quite different, or they may vanish.", "The magnetic order is undecided, since the lowest states are too close to rank with confidence. The spins lie 7.5 Å or more apart and hardly couple, so they would be paramagnetic at all but the lowest temperatures.", "An order of the f orbitals strains the crystal by up to 1.1% and shifts atoms by up to 0.03 Å, which is averaged out in the structure that is given."]}, "run_times": {"this_property": ["r²SCAN+U single point, 4 runs (18 atoms, spin-polarised): from 51 s (25 k-points) to 2.2 min (3×3×3 k-mesh) on 4 vCPUs (Intel Xeon), summing to 6.5 min.", "r²SCAN+U single point, 4 runs (36 atoms, spin-polarised): from 52 s (9 k-points) to 1.7 min (18 k-points) on 16 vCPUs (Intel Xeon), summing to 5.0 min.", "Together these used 1.8 vCPU-hours."]}}